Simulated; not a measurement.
{"formula": "CsCo2PdCl8", "space_group": "R-3", "property": "magnetic ground state among collinear orders", "method": {"name": "r²SCAN+U+rVV10 (U = 2.3 eV on Co)", "program": "dft", "known_error": "On oxides and halides with a U in our tests, it told rightly whether a magnet has a net moment or is an antiferromagnet in 158 of 184, missed measured ordered moments by 0.3 μB on average, and gave an order to 10 of 11 that really have none. Its competing phases and elements may have used any of our builds. Put on one zero, their energies agreed within 0.13 meV per atom in nine of ten, but about one magnetic run in fifty ended in another state."}, "notes": ["The moments are spins alone, and a site's is that within a sphere whose radius is about 0.4 of its atom's shortest bond.", "A label such as Cl1 counts that element's sites, in the structure's order."], "caution": "Some of these results are doubtful; see the notes after them.", "structure": {"cell": {"a": 6.195, "c": 27.202}, "sites": [["Cs", "3a", 0, 0, 0], ["Co", "6c", 0, 0, 0.2409], ["Pd", "3b", 0, 0, 0.5], ["Cl", "6c", 0, 0, 0.322], ["Cl", "18f", -0.0202, 0.3078, 0.4484]], "relaxed_in": "r²SCAN+U+rVV10 (U = 2.3 eV on Co)", "starting_structure": "a calculated one from the Alexandria database"}, "values": {"magnetic_order": "ferrimagnetic", "kind_of_order_is_decided_in_this_method": false, "net_moment_μB_per_formula_unit": 5.0, "magnetisation_T": 0.19, "site_moments_μB": {"Co": 2.53, "Pd": -0.52, "Cl1": 0.07, "Cl2": [0.02, -0.07]}, "list_of_orders": [{"order": "the ground state's order (spins opposed in all of the Co–Pd pairs at 4.09 Å and none of the Co–Co pairs at 6.20 Å)", "energy_meV_per_magnetic_atom": -27}, {"order": "spins opposed in all of the Co–Pd pairs at 4.09 Å and all of the Co–Co pairs at 6.20 Å", "energy_meV_per_magnetic_atom": -26}, {"order": "spins opposed in 2/3 of the Co–Pd pairs at 4.09 Å and 2/3 of the Co–Co pairs at 6.20 Å", "energy_meV_per_magnetic_atom": -13.7}, {"order": "parallel spins (0.6 μB on Pd)", "energy_meV_per_magnetic_atom": 0}]}, "ground_state": {"method": "r²SCAN+U+rVV10", "program": "dft", "energy_above_hull_meV_per_atom": 88}, "notes_on_the_results": {"notes": ["By their coarse meshes of k-points, the list's energies can be several meV off.", "The magnetic order is undecided, since the states that were compared may fill their orbitals differently. The values are for the one that ends lowest. Spins are opposed in all of the Co–Pd pairs at 4.11 Å and in none of the Co–Co pairs at 5.40 Å.", "This is the lowest state found from 20 collinear starts. The list's distances and energies, per Co or Pd atom, are from rougher runs with fewer k-points, on the structure to which parallel spins first relaxed. With the two compared states relaxed and with the full k-points, this state lies 22 meV per Co or Pd atom below parallel spins. The list leaves out further states, from −12.9 up.", "The starting structure's symmetry leaves electrons in a partly filled degenerate level, which this order's lower symmetry splits. Parallel spins weren't found with it split alike, so the difference between the two isn't a coupling of spins alone.", "A distortion to a lower symmetry strains the crystal by up to 3.0% and shifts atoms by up to 0.07 Å, which is averaged out in the structure that is given. Before that averaging, Pd has 6 Cl (2 at 2.34, 2 at 2.36 and 2 at 2.56 Å); Co has 4 Cl at 2.21 to 2.31 Å.", "The electrons with a U may settle in several states, and this is the lowest that a search found in this cell.", "The crystal has moments on Pd, which has no U, and in our tests on such compounds the gap in r²SCAN+U+rVV10 was typically a third of HSE06's."]}}